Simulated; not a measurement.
{"formula": "Y4RhPt3", "space_group": "Pmm2", "property": "surface energy and work function", "of": {"face": "(0 1 1)", "terminations": ["Pt, with Y at 0.21 Å, Y at 1.12 Å, Pt at 1.32 Å and Rh at 2.03 Å beneath it as cut", "Pt, with Y at 0.24 Å, Y at 1.11 Å and Rh at 1.32 Å beneath it as cut"]}, "method": {"name": "r²SCAN on a slab", "program": "dft", "known_error": "In our r²SCAN tests, work functions were 0.2 eV too low on average and up to 0.7 (37 faces of 16 crystals), and five elements' mean surface energies within 21% of measurement; compounds' are untested."}, "notes": ["The surface stress is rough: in our test on one face of a metal, it went from 0.8 to 1.9 N/m with the mesh and the thickness.", "The cut breaks 23.1 Y–Pt (2.94 to 3.09 Å), 6.9 Y–Y (3.62 to 3.69 Å), 4.6 Y–Rh (2.94 Å), 2.3 Pt–Pt (2.85 Å) and 2.3 Rh–Pt (2.86 Å) bonds per nm², for the two new faces together.", "The slab's two sides differ, so its energy and stress are their means, and any pair of numbers is in the order of the terminations.", "The slab is bare and stoichiometric. A learned potential (PET-OMat) chose its cut and starting positions, from which r²SCAN relaxed it, with its middle held. A reconstruction may have been missed, and no other thickness was tried.", "The values leave out spin–orbit coupling."], "structure": {"cell": {"a": 3.788, "b": 4.374, "c": 10.559}, "sites": [["Y", "1a", 0, 0, 0], ["Y", "1b", 0, 0.5, 0.2845], ["Y", "1c", 0.5, 0, 0.5091], ["Y", "1d", 0.5, 0.5, 0.7826], ["Rh", "1a", 0, 0, 0.7341], ["Pt", "1b", 0, 0.5, 0.5602], ["Pt", "1c", 0.5, 0, 0.2313], ["Pt", "1d", 0.5, 0.5, 0.0587]], "relaxed_in": "r²SCAN", "starting_structure": "a calculated one from the Alexandria database", "slab": {"atoms": 24, "thickness_A": 12.1, "surface_cell": {"a": 3.79, "b": 11.43, "gamma": 90.0}}}, "values": {"mean_surface_energy_J_per_m2": 1.52, "work_function_eV": [3.32, 3.37], "mean_tensile_surface_stress_averaged_over_directions_N_per_m": 0.6, "outer_atoms_move_out_from_slab_middle_A": [{"Pt": -0.22}, {"Pt": -0.23}]}, "ground_state": {"method": "r²SCAN", "program": "dft", "energy_above_hull_meV_per_atom": 21, "magnetic_order": "none"}, "notes_on_the_results": {"notes": ["Another cut of this face gives 1.53 J/m², as the mean of its two sides."]}, "run_times": {"this_property": ["The learned potential PET-OMat, first guess at the structure, which DFT may not use (8 atoms): 8 s on 4 vCPUs (AMD EPYC).", "The learned potential PET-OMat, screening and relaxations of candidate slabs, 3 runs (at most 112 atoms): from 24 s (1 face) to 2.4 min (13 faces) on 16 vCPUs, summing to 3.5 min.", "r²SCAN relaxation in a fixed cell, 5 runs (cell with vacuum): from 13 s (8 atoms, 90 k-points, 4 steps) to 3.4 min (48 atoms, 20 k-points, 5 steps) on 16 vCPUs (Intel Xeon), summing to 7.6 min.", "r²SCAN single point, 2 runs (8 atoms, 195 k-points, cell with vacuum): 66 to 69 s each on 4 vCPUs (Intel Xeon).", "r²SCAN single point, 7 runs: from 16 s (8 atoms, 1,365 k-points) to 2.5 min (48 atoms, 40 k-points, cell with vacuum) on 16 vCPUs (Intel Xeon), summing to 7.6 min.", "Together these used 5.2 vCPU-hours.", "These runs were for 5 cuts of its faces together."]}}